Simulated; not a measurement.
{"formula": "Sc3Ni4Ge4", "space_group": "Immm", "property": "orbital make-up of the electronic states", "method": {"name": "r²SCAN, with Löwdin's projections of the states", "program": "our DFT code", "known_error": "In our tests on 61 crystals, our DFT code and VASP agreed within 0.05 eV on a centre and 1 point on a share nine times in ten, but another choice of orbitals often changes a share by 10 to 60% of itself, and typically moves a centre by 0.1 eV, or by 0.3 for an early metal's d and 0.7 for a metal's p."}, "notes": ["Our DFT code projects the states on free atoms' orbitals, made orthogonal by Löwdin's method, and our own script averages over energy, so counts and shares are approximate.", "A shell's centre is the mean energy of the middle 80% of its filled states, over all its element's atoms, and its marks are the means around their 10% and 90% points. Its count includes its share of the bonds, so a formally empty shell has one too.", "Energies are from the Fermi level, and states are counted down to −12 eV, or −17 for Sc 3d, Ge 4s and Ge 4p. A shell may have gaps between its marks, so its centre is a mean and needn't be a level. Weight in a distant band can pull a mark far out, and the centre too.", "Densities of states are of both spins, and are converged to about 5%, except beside narrow peaks and in dips. Those at the Fermi level are averaged over about 0.1 eV, so beside a steep edge they take in its tail.", "The rest of the states lies in shells that aren't named, such as most elements' outer s, or in no orbital, as between the atoms. Most metals' empty p shells aren't projected on, so their neighbours' counts and shares take in part of that weight.", "The d shell of Sc is wide enough to take in part of the neighbours' states, so its weight in the filled states and at the Fermi level can be too high.", "The remaining notes are on the crystal's structure and ground state.", "A crystal with this formula and space group has been made, but this one began from another, predicted structure, and needn't have the same arrangement of atoms."], "caution": "The crystal's structure or ground state is in some doubt; see the notes after the results.", "values": {"filled_shells": {"Sc 3d": {"electrons_per_atom": 1.9, "centre_eV": -2.29, "lower_mark_eV": -6.7, "upper_mark_eV": -0.4}, "Ni 3d": {"electrons_per_atom": 8.9, "centre_eV": -2.15, "lower_mark_eV": -3.6, "upper_mark_eV": -1.0}, "Ge 4s": {"electrons_per_atom": 1.4, "centre_eV": -9.41, "lower_mark_eV": -11.0, "upper_mark_eV": -5.0}, "Ge 4p": {"electrons_per_atom": 3.2, "centre_eV": -3.56, "lower_mark_eV": -6.1, "upper_mark_eV": -0.9}}, "states_at_the_fermi_level_per_eV_per_atom": 0.47, "mean_states_per_eV_per_atom_in_ranges_from_the_fermi_level": {"−1.5 to 0 eV": 0.78, "−0.3 to 0 eV": 0.5, "0 to 0.3 eV": 0.53, "0 to 1.5 eV": 0.52}, "shares_at_the_fermi_level_percent": {"Ni 3d": 37, "Sc 3d": 34, "Ge 4p": 20, "Ge 4s": 1, "the rest": 8}, "states_at_the_fermi_level_per_eV_per_atom_of_its_element": {"Sc 3d": 0.58, "Ni 3d": 0.47, "Ge 4s": 0.015, "Ge 4p": 0.26}}, "structure": {"cell": {"a": 3.404, "b": 4.027, "c": 24.452}, "sites": [["Sc", "2a", 0, 0, 0], ["Sc", "4j", 0.5, 0, 0.3541], ["Ni", "4i", 0, 0, 0.2561], ["Ni", "4j", 0.5, 0, 0.0954], ["Ge", "4i", 0, 0, 0.4486], ["Ge", "4j", 0.5, 0, 0.19]], "relaxed_in": "r²SCAN", "starting_structure": "a calculated one from the Alexandria database"}, "ground_state": {"method": "r²SCAN", "program": "our DFT code", "energy_above_hull_meV_per_atom": 82, "magnetic_order": "antiferromagnetic", "kind_of_order_is_decided_in_this_method": false}, "notes_on_the_results": {"notes": ["Within 1.5 eV of the Fermi level the density of states, per eV and atom and averaged over about 0.1 eV, is highest (1.38) at −1.45 eV. Within 1.5 eV of the Fermi level it is lowest (0.40) at the upper end of that range.", "The remaining notes are on the crystal's structure and ground state.", "The crystal lies 82 meV per atom above another structure of this formula, one from the Materials Project in space group Immm too but with its atoms arranged differently.", "The magnetic order is undecided, since the lowest states are too close to rank with confidence. DFT often gives a metal weak moments that the real one lacks, so this one's may not be real."]}, "run_times": {"this_property": ["Our DFT code, r²SCAN single point with density of states (22 atoms, 270 k-points, 912-point k-mesh for the density of states, spin-polarised): 6.3 min on 16 vCPUs (Intel Xeon)."]}}